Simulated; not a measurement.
{"formula": "Y2MgSnO6", "space_group": "R3", "property": "dielectric response", "method": {"name": "r²SCAN perturbation theory, at 0 K", "program": "dft", "known_error": "In our tests against measurements, in r²SCAN, electronic permittivities of main-group and closed-shell compounds were typically 4% too high (65 crystals), and static ones under 20 were 4% off (85, mostly measured at room temperature)."}, "notes": ["The indices and the reflectance, at normal incidence, hold well below the gap and above the vibrations, and the polarisability is by Clausius and Mossotti's relation. A single permittivity is a mean over directions, and the single index and the reflectance follow from the mean electronic permittivity. The principal indices are listed lowest first, and the birefringence is their spread.", "Tensors have x along a and y in the plane of a and b, and a Born tensor is that of the atom at its site's listed position, with a row for each direction of the field. An element's sites are numbered in the structure's order.", "The listed frequencies are harmonic, at Γ and transverse, with each degenerate set given once. Stability away from Γ wasn't calculated.", "The static permittivity is for a cell that keeps its shape, so it leaves out any part from a piezoelectric strain.", "The values leave out spin–orbit coupling.", "The remaining notes are on the crystal's structure and ground state.", "The gap in r²SCAN is typically 20 to 30% too narrow, by our tests."], "values": {"static_permittivity": 13.1, "electronic_permittivity": 3.8, "ionic_permittivity": 9.26, "refractive_index": 1.95, "principal_refractive_indices": [1.917, 1.966, 1.966], "birefringence": 0.049, "reflectance_below_the_gap": 0.104, "electronic_polarisability_Å3_per_formula_unit": 14.4, "static_permittivity_tensor": [[12.5, 0, 0], [0, 12.5, 0], [0, 0, 14.2]], "electronic_permittivity_tensor": [[3.86, 0, 0], [0, 3.86, 0], [0, 0, 3.68]], "born_charges_e": [{"site": "Y1", "mean": 3.74, "tensor": [[4.01, 0.19, 0], [-0.19, 4.01, 0], [0, 0, 3.2]]}, {"site": "Y2", "mean": 3.81, "tensor": [[3.82, 0.03, 0], [-0.03, 3.82, 0], [0, 0, 3.78]]}, {"site": "Mg", "mean": 2.19, "tensor": [[2.2, -0.1, 0], [0.1, 2.2, 0], [0, 0, 2.18]]}, {"site": "Sn", "mean": 3.79, "tensor": [[3.85, -0.19, 0], [0.19, 3.85, 0], [0, 0, 3.68]]}, {"site": "O1", "mean": -2.27, "tensor": [[-2.36, 0.02, 0.43], [0.05, -2.35, -0.09], [0.54, -0.16, -2.09]]}, {"site": "O2", "mean": -2.25, "tensor": [[-2.48, -0.22, 0.12], [-0.3, -2.07, 0.26], [0.06, 0.29, -2.19]]}], "infrared_active_frequencies_cm-1": [160, 189, 206, 218, 265, 300, 301, 327, 337, 378, 386, 396, 451, 479, 521, 555, 581, 639], "permittivity_that_each_adds": [0.1, 0.14, 1.18, 0.96, 0.18, 1.62, 0.92, 0.02, 0.54, 0.0, 2.2, 0.45, 0.69, 0.01, 0.09, 0.05, 0.1, 0.0], "other_optical_frequencies_cm-1": [], "highest_polar_longitudinal_frequency_cm-1": 669}, "structure": {"cell": {"a": 5.532, "c": 14.169}, "sites": [["Y", "3a", 0, 0, 0], ["Y", "3a", 0, 0, 0.5001], ["Mg", "3a", 0, 0, 0.2222], ["Sn", "3a", 0, 0, 0.7188], ["O", "9b", 0.0628, 0.3497, 0.7886], ["O", "9b", 0.0645, 0.7068, 0.2894]], "relaxed_in": "r²SCAN", "starting_structure": "a calculated one from the Alexandria database"}, "ground_state": {"method": "r²SCAN", "program": "dft", "energy_above_hull_meV_per_atom": 67, "magnetic_order": "none"}, "notes_on_the_results": {"notes": ["Of the 9.26 that the ions add to the mean permittivity, 2.20 comes from the vibration at 386 cm⁻¹ (kinetic energy 86% O), 1.62 from that at 300 cm⁻¹ (67% O and 23% Sn) and 1.18 from that at 206 cm⁻¹ (66% Y, 17% O and 13% Sn). The lowest vibration that adds 0.1 or more is at 160 cm⁻¹ (78% Y and 19% Sn), and adds 0.10. The polar vibrations' mean frequency, weighted by what each adds and taken over inverse squares, is 286 cm⁻¹.", "The lowest optical vibration's kinetic energy is 78% Y and 19% Sn, and the highest one's 100% O."]}, "run_times": {"this_property": ["r²SCAN DFPT Γ-point phonons, permittivity and Born charges with their ground state (10 atoms, 4×4×4 k-mesh, further k-points of its own for the field's response): 14 s on 16 vCPUs (AMD EPYC)."]}}